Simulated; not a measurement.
{"formula": "Sr2Ag2SeSF2", "space_group": "P4mm", "property": "electronic permittivity and Born charges", "method": {"name": "HSE06 perturbation theory, with the ions held, on the structure from r²SCAN", "program": "dft", "known_error": "In our tests of HSE06 on 19 crystals without moments, the electronic permittivity was typically 2% from the measured one, and at worst 35% too low."}, "notes": ["The indices and the reflectance, at normal incidence, hold well below the gap and above the vibrations, and the polarisability is by Clausius and Mossotti's relation. A single permittivity is a mean over directions, and the single index and the reflectance follow from the mean electronic permittivity. The principal indices are listed lowest first, and the birefringence is their spread.", "Tensors have x along a and y in the plane of a and b, and a Born tensor is that of the atom at its site's listed position, with a row for each direction of the field. An element's sites are numbered in the structure's order.", "The structure's stability wasn't tested in HSE06.", "The remaining notes are on the crystal's structure and ground state.", "r²SCAN puts Cu's and Ag's filled d levels too high, so such a compound's gap is typically 0.6 to 1.1 eV too narrow, and can close."], "structure": {"cell": {"a": 4.113, "c": 9.226}, "sites": [["Ag", "2c", 0.5, 0, 0], ["Sr", "1a", 0, 0, 0.3355], ["Sr", "1b", 0.5, 0.5, 0.6381], ["Se", "1a", 0, 0, 0.7975], ["S", "1b", 0.5, 0.5, 0.1881], ["F", "2c", 0.5, 0, 0.4876]], "relaxed_in": "r²SCAN", "starting_structure": "a calculated one from the Open Quantum Materials Database"}, "values": {"electronic_permittivity": 4.72, "refractive_index": 2.17, "principal_refractive_indices": [2.014, 2.247, 2.247], "birefringence": 0.233, "reflectance_below_the_gap": 0.137, "electronic_polarisability_Å3_per_formula_unit": 20.6, "electronic_permittivity_tensor": [[5.05, 0, 0], [0, 5.05, 0], [0, 0, 4.06]], "born_charges_e": [{"site": "Ag", "mean": 0.97, "tensor": [[1.12, 0, 0], [0, 1.18, 0], [0, 0, 0.63]]}, {"site": "Sr1", "mean": 2.86, "tensor": [[2.67, 0, 0], [0, 2.67, 0], [0, 0, 3.24]]}, {"site": "Sr2", "mean": 2.81, "tensor": [[2.65, 0, 0], [0, 2.65, 0], [0, 0, 3.12]]}, {"site": "Se", "mean": -2.04, "tensor": [[-2.34, 0, 0], [0, -2.34, 0], [0, 0, -1.45]]}, {"site": "S", "mean": -2.24, "tensor": [[-2.54, 0, 0], [0, -2.54, 0], [0, 0, -1.64]]}, {"site": "F", "mean": -1.67, "tensor": [[-1.37, 0, 0], [0, -1.37, 0], [0, 0, -2.26]]}]}, "ground_state": {"method": "r²SCAN", "program": "dft", "energy_above_hull_meV_per_atom": 1, "magnetic_order": "none"}, "run_times": {"this_property": ["HSE06 single point (8 atoms, 32 k-points): 12 s on 16 vCPUs (AMD EPYC).", "HSE06 DFPT permittivity and Born charges with their ground state (8 atoms, 32 k-points, 128-point k-mesh for the field's response in a reduced basis, 864-point k-mesh for the sum of the electric susceptibility, 18-point k-mesh for the exact exchange in that response): 6.1 min on 32 vCPUs (Intel Xeon).", "Together these used 3.3 vCPU-hours."]}}